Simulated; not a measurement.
{"formula": "Zr(HPO3)2", "space_group": "P-3", "property": "Bader charges", "method": {"name": "r²SCAN+rVV10, with Bader's analysis of the density", "program": "our DFT code", "known_error": "In our tests on over 100 crystals, our DFT code's and VASP's mean charges of an element differed by 0.01 e in the median, and by about 0.3 e at most, in perchlorates, where our DFT code's match a calculation with all the electrons."}, "notes": ["A Bader charge is not an oxidation state: in a salt it's usually smaller, and in an alloy it also counts how the atoms share the space.", "Our own script averages the atoms' charges, and gives any maximum of the density on a bond between two like atoms of a non-metal or metalloid to those atoms.", "The remaining notes are on the crystal's structure and ground state.", "The gap in r²SCAN+rVV10 is typically 20 to 30% too narrow, by our tests."], "structure": {"cell": {"a": 5.433, "c": 5.295}, "sites": [["Zr", "1a", 0, 0, 0], ["H", "2d", "1/3", "2/3", 0.4294], ["P", "2d", "1/3", "2/3", 0.6927], ["O", "6g", 0.1452, 0.3597, 0.7771]], "relaxed_in": "r²SCAN+rVV10", "starting_structure": "a calculated one from the Materials Project"}, "values": {"mean_charges_e": {"Zr": 2.84, "H": -0.57, "P": 3.7, "O": -1.52}, "mean_basin_volumes_Å3": {"Zr": 10.0, "H": 9.1, "P": 3.6, "O": 16.7}}, "ground_state": {"method": "r²SCAN+rVV10", "program": "our DFT code", "energy_above_hull_meV_per_atom": 0, "magnetic_order": "none"}, "run_times": {"this_property": ["Our DFT code, r²SCAN+rVV10 single point with Bader charges (11 atoms, 324 k-points): 18 s on 4 vCPUs (AMD EPYC)."]}}